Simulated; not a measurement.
{"formula": "La6Ti3S14", "space_group": "P3", "property": "surface energy and band edges", "of": {"face": "(1 0 -1 0)", "terminations": ["S, with S at 0.61 Å, La at 1.12 Å, TiS at 1.34 Å and LaS at 2.21 Å beneath it as cut", "S, with S at 0.58 Å, La at 1.10 Å, TiS at 1.32 Å and S at 2.16 Å beneath it as cut"]}, "method": {"name": "r²SCAN on a slab, with HSE06 for the band edges that are marked so", "program": "dft", "known_error": "Magnets with a gap are untested, and on ten faces of other crystals ionisation energies were on average 0.8 eV too low in r²SCAN and 0.4 eV off in HSE06, and up to 1.7 and 1.1 too low."}, "notes": ["The slab was started in the crystal's magnetic order, and no other was tried at the face.", "The moments are sizes, for each element's outermost atoms, however deep those lie. Each is within a sphere whose radius is about 0.4 of its atom's shortest bond, so a change in that bond at the face changes the value by that alone.", "The cut breaks 13.1 La–S (2.96 to 3.08 Å) bonds per nm², for the two new faces together.", "The slab's two sides differ, so its energy and stress are their means, and any pair of numbers is in the order of the terminations.", "The slab's atoms weren't shaken in DFT, so any distortion that orders the orbitals at the face may have been missed. In our tests with a U on six faces whose ions have a choice of orbitals, shaking lowered two surface energies, by 12 and 23%.", "The slab is bare and stoichiometric. A learned potential (PET-OMat) chose its cut and starting positions, from which r²SCAN relaxed it, with its middle held. A reconstruction may have been missed.", "The remaining notes are on the crystal's structure and ground state.", "r²SCAN can choose the wrong magnetic order, or give one to a crystal that really has none."], "caution": "Some of these results are doubtful; see the notes after them.", "values": {"mean_surface_energy_J_per_m2": 0.6, "ionisation_energy_eV": [4.35, 4.35], "electron_affinity_eV": [3.9, 3.89], "ionisation_energy_hse06_eV": [4.73, 4.73], "electron_affinity_hse06_eV": [3.63, 3.64], "mean_tensile_surface_stress_averaged_over_directions_N_per_m": 0.9, "outer_atoms_move_out_from_slab_middle_A": [{"S": -0.16}, {"S": -0.08}], "moment_within_spheres_of_topmost_atoms_μB": [{"Ti": 0.0}, {"Ti": 0.01}], "their_moment_within_spheres_in_the_crystal_μB": [{"Ti": 0.0}, {"Ti": 0.04}]}, "structure": {"cell": {"a": 10.378, "c": 5.892}, "sites": [["La", "3d", 0.0237, 0.4605, 0], ["La", "3d", 0.3084, 0.2064, 0.4978], ["Ti", "1a", 0, 0, 0.0764], ["Ti", "1b", "1/3", "2/3", 0.583], ["Ti", "1c", "2/3", "1/3", 0.7327], ["S", "1a", 0, 0, 0.6966], ["S", "1b", "1/3", "2/3", 0.203], ["S", "3d", 0.0807, 0.2294, 0.2226], ["S", "3d", 0.1864, 0.7492, 0.7282], ["S", "3d", 0.4266, 0.2473, 0.9674], ["S", "3d", 0.51, 0.0937, 0.5001]], "relaxed_in": "r²SCAN", "starting_structure": "a calculated one from the Alexandria database", "slab": {"atoms": 138, "thickness_A": 27.0, "surface_cell": {"a": 10.38, "b": 11.78, "gamma": 90.0}}}, "ground_state": {"method": "r²SCAN", "program": "dft", "energy_above_hull_meV_per_atom": 16, "magnetic_order": "antiferromagnetic"}, "notes_on_the_results": {"notes": ["Those differ slightly, which adds to the error of any difference between the runs, and can by itself fail a check.", "The remaining notes are on the crystal's structure and ground state.", "Without a U, the gap in r²SCAN of a compound with moments on an open d shell can be several times too narrow."]}, "run_times": {"this_property": ["The learned potential PET-OMat, first guess at the structure, which DFT may not use (46 atoms): 12 s on 4 vCPUs (AMD EPYC).", "The learned potential PET-OMat, screening and relaxations of candidate slabs, 4 runs: from 82 s (at most 96 atoms, 1 face) to 6.8 min (at most 200 atoms, 7 faces) on 16 vCPUs, summing to 15 min.", "r²SCAN single point, 9 runs (spin-polarised): from 4.2 min (46 atoms, 252 k-points) to 76 min (230 atoms, 18 k-points, cell with vacuum) on 32 vCPUs, summing to 4.4 h.", "r²SCAN single point, 10 runs (spin-polarised): from 26 s (46 atoms, 3×3×3 k-mesh) to 6.0 min (138 atoms, 9 k-points, cell with vacuum) on 16 vCPUs (AMD EPYC), summing to 25 min.", "r²SCAN relaxation in a fixed cell, 7 runs (spin-polarised, cell with vacuum): from 5.1 min (138 atoms, 6 k-points, 6 steps) to 58 min (230 atoms, 8 k-points, 6 steps) on 32 vCPUs, summing to 2.5 h.", "r²SCAN relaxation in a fixed cell (92 atoms, 6 k-points, spin-polarised, cell with vacuum, 5 steps): 2.2 min on 16 vCPUs (AMD EPYC).", "r²SCAN single point with band energies, 2 runs (230 atoms, 18 k-points, bands at 10 k-points, spin-polarised, cell with vacuum): 46 to 74 min each on 32 vCPUs (Intel Xeon).", "r²SCAN single point with band energies, 3 runs (spin-polarised): from 13 s (46 atoms, 9 k-points, bands at 1 k-point) to 12 min (138 atoms, 9 k-points, bands at 14 k-points, cell with vacuum) on 16 vCPUs (AMD EPYC), summing to 13 min.", "HSE06 single point with band energies (46 atoms, 9 k-points, bands at 2 k-points, spin-polarised): 2.5 min on 32 vCPUs (AMD EPYC).", "HSE06 single point, out of memory, 2 runs (138 atoms, 2 k-points, spin-polarised, cell with vacuum): 20 to 22 s each on 16 vCPUs (AMD EPYC).", "HSE06 single point, 2 runs (4 k-points, spin-polarised, cell with vacuum): 16 min (46 atoms) and 16 min (92 atoms) on 16 vCPUs (AMD EPYC).", "r²SCAN single point, 6 runs (spin-polarised, cell with vacuum): from 87 s (46 atoms, 4 k-points) to 76 min (92 atoms, 36 k-points) on 16 vCPUs, summing to 2.9 h.", "r²SCAN single point (92 atoms, 36 k-points, spin-polarised, cell with vacuum): 18 min on 32 vCPUs (AMD EPYC).", "r²SCAN relaxation in a fixed cell, 4 runs (spin-polarised, cell with vacuum): from 9.5 min (46 atoms, 16 k-points, 4 steps) to 80 min (92 atoms, 16 k-points, 8 steps) on 16 vCPUs (AMD EPYC), summing to 1.9 h.", "r²SCAN single point with band energies (92 atoms, 36 k-points, bands at 6 k-points, spin-polarised, cell with vacuum): 28 min on 32 vCPUs (AMD EPYC).", "Together these used 413 vCPU-hours.", "These runs were for 5 cuts of its faces together."]}}